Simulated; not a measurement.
{"formula": "K3HfS3", "space_group": "C2/m", "property": "Bader charges", "method": {"name": "r²SCAN+rVV10, with Bader's analysis of the density", "program": "our DFT code", "known_error": "In our tests on over 100 crystals, our DFT code's and VASP's mean charges of an element differed by 0.01 e in the median, and by about 0.3 e at most, in perchlorates, where our DFT code's match a calculation with all the electrons."}, "notes": ["A Bader charge is not an oxidation state: in a salt it's usually smaller, and in an alloy it also counts how the atoms share the space.", "Our own script averages the atoms' charges, and gives any maximum of the density on a bond between two like atoms of a non-metal or metalloid to those atoms.", "The values leave out spin–orbit coupling."], "caution": "The crystal's structure or ground state is in some doubt; see the notes after the results.", "values": {"mean_charges_e": {"K": 0.8, "Hf": 1.74, "S": -1.38}, "mean_basin_volumes_Å3": {"K": 22.8, "Hf": 19.7, "S": 39.8}}, "structure": {"cell": {"a": 8.639, "b": 12.892, "c": 7.609, "beta": 101.01}, "sites": [["K", "4g", 0, 0.1716, 0], ["K", "4h", 0, 0.2638, 0.5], ["K", "4i", 0.3888, 0, 0.1508], ["Hf", "4i", 0.1742, 0, 0.64], ["S", "4i", 0.097, 0, 0.3078], ["S", "8j", 0.2004, 0.3487, 0.2202]], "relaxed_in": "r²SCAN+rVV10", "starting_structure": "a calculated one from the Alexandria database"}, "ground_state": {"method": "r²SCAN+rVV10", "program": "our DFT code", "energy_above_hull_meV_per_atom": 62, "magnetic_order": "none"}, "notes_on_the_results": {"notes": ["The remaining notes are on the crystal's structure and ground state.", "At its size, the gap in r²SCAN+rVV10 is typically 20 to 40% too narrow, by our tests, and can be under half the real one."]}, "run_times": {"this_property": ["Our DFT code, r²SCAN+rVV10 single point with Bader charges (14 atoms, 96 k-points): 10 s on 16 vCPUs (AMD EPYC)."]}}